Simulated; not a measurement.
{"formula": "Li2ZnW2O8", "space_group": "P-1", "property": "effective masses", "method": {"name": "r²SCAN without spin–orbit coupling or phonons, as the bare bands' conductivity masses, averaged over each edge's carriers at 300 K", "program": "The DFT code and BoltzTraP2 26.3.1", "known_error": "In our tests against HSE06 with spin–orbit coupling, r²SCAN's mean masses were 8% off for the electrons of 12 semiconductors and 13% off for the holes of nine, which were mostly too light."}, "notes": ["A carrier's mass is the harmonic mean over directions.", "The distance to the next band is the least at one k-point, among the states within 0.1 eV of the edge.", "Coordinates of k are in the reciprocal axes of the conventional cell.", "The remaining notes are on the crystal's structure and ground state.", "In a wide-gap oxide of Ti, V, Nb, Ta, Mo or W, the gap in r²SCAN is typically 0 to 15% below the measured edge of absorption, by our tests."], "values": {"electron_mass_mₑ": 2.4, "electron_masses_by_direction_mₑ": {"at 13° from [101]": 1.2, "at 25° from the normal to the bc plane": 3.0, "at 15° from [011]": 12}, "electron_density_of_states_mass_mₑ": 4.5, "effective_density_of_conduction_states_at_300_K_per_cm3": 2.4e+20, "conduction_bottom_at": "zone-boundary point k = (0.5, 0, 0)", "distance_to_the_next_conduction_band_eV": 0.17, "hole_mass_mₑ": 1.2, "hole_masses_by_direction_mₑ": {"at 7° from [111]": 0.52, "at 13° from a": 1.6, "at 17° from [01−1]": 42}, "hole_density_of_states_mass_mₑ": 2.6, "effective_density_of_valence_states_at_300_K_per_cm3": 1.1e+20, "valence_top_at": "zone-boundary point k = (0.5, −0.5, 0)", "distance_to_the_next_valence_band_eV": 0.31}, "structure": {"cell": {"a": 4.915, "b": 5.641, "c": 5.871, "alpha": 108.65, "beta": 91.88, "gamma": 115.9}, "sites": [["Li", "2i", 0.4742, 0.9327, 0.2538], ["Zn", "1a", 0, 0, 0], ["W", "2i", 0.2356, 0.4639, 0.6654], ["O", "2i", 0.0144, 0.7498, 0.19], ["O", "2i", 0.0529, 0.7216, 0.6648], ["O", "2i", 0.4541, 0.2764, 0.5449], ["O", "2i", 0.4666, 0.2398, 0.0795]], "relaxed_in": "r²SCAN", "starting_structure": "a calculated one from the Open Quantum Materials Database"}, "ground_state": {"method": "r²SCAN", "program": "dft", "energy_above_hull_meV_per_atom": 0, "magnetic_order": "none"}, "run_times": {"this_property": ["r²SCAN single point with band energies, 5 runs (13 atoms, 72 k-points): from 5 s (bands at 262 k-points) to 12 s (bands at 218 k-points) on 16 vCPUs, summing to 46 s.", "r²SCAN single point with band energies (13 atoms, 72 k-points, bands at 1 k-point): 7 s on 4 vCPUs (Intel Xeon).", "BoltzTraP2, band interpolation and Boltzmann transport (13 atoms, 5 bands, 729 irreducible k-points): 15 s on 4 vCPUs (AMD EPYC).", "Together these used 14 vCPU-minutes."]}}